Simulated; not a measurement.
{"formula": "V2Co2Zn", "space_group": "P4/mbm", "property": "Bader charges", "method": {"name": "r²SCAN, with Bader's analysis of the density", "program": "our DFT code", "known_error": "In our tests on over 100 crystals, our DFT code's and VASP's mean charges of an element differed by 0.01 e in the median, and by about 0.3 e at most, in perchlorates, where our DFT code's match a calculation with all the electrons."}, "notes": ["A Bader charge is not an oxidation state: in a salt it's usually smaller, and in an alloy it also counts how the atoms share the space.", "Our own script averages the atoms' charges, and gives any maximum of the density on a bond between two like atoms of a non-metal or metalloid to those atoms.", "Electrons between the atoms, as in an electride, count as an atom's unless the density has a maximum there.", "The remaining notes are on the crystal's structure and ground state.", "r²SCAN puts the magnetic metals Cr, Fe and Co too low in energy beside many of their compounds, so one that has been made can seem unstable, most of all where that element is among its competing phases.", "r²SCAN can give a metal moments that are too large, or that the real one lacks, and can choose the wrong order."], "values": {"mean_charges_e": {"V": 1.0, "Co": -0.95, "Zn": -0.1}, "mean_basin_volumes_Å3": {"V": 9.9, "Co": 13.8, "Zn": 13.8}}, "structure": {"cell": {"a": 6.669, "c": 2.754}, "sites": [["V", "4g", 0.1678, 0.6678, 0], ["Co", "4h", 0.3697, 0.8697, 0.5], ["Zn", "2b", 0, 0, 0.5]], "relaxed_in": "r²SCAN", "starting_structure": "a calculated one from the Alexandria database"}, "ground_state": {"method": "r²SCAN", "program": "our DFT code", "energy_above_hull_meV_per_atom": 128, "magnetic_order": "antiferromagnetic"}, "run_times": {"this_property": ["Our DFT code, r²SCAN single point with Bader charges (10 atoms, 704 k-points, spin-polarised): 82 s on 16 vCPUs (Intel Xeon)."]}}